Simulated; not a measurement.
{"formula": "C16H12CdN10S2", "space_group": "P-1", "property": "spin–orbit splittings at the band edges", "method": {"name": "r²SCAN with spin–orbit coupling", "program": "dft", "known_error": "In our tests on 11 semiconductors with no atom heavier than tellurium, r²SCAN's split-off energies were typically 5% under the measured ones (in Carrier and Wei, arXiv:cond-mat/0403409), while its gaps are usually too narrow, and its spin splittings have had only one test against measurement (Sakano et al., arXiv:1205.3005)."}, "notes": ["The bands, and so the gap, were made self-consistent with spin–orbit coupling, with no atom moved.", "The crystal has an inversion, which with time reversal keeps every level twofold, so no band's spins are split.", "Coordinates of k are in the reciprocal axes of the conventional cell.", "The remaining notes are on the crystal's structure and ground state.", "The gap in r²SCAN+rVV10 is typically 20 to 30% too narrow, by our tests."], "structure": {"cell": {"a": 5.705, "b": 8.156, "c": 10.17, "alpha": 86.59, "beta": 80.99, "gamma": 90.79}, "sites": [["Cd", "1a", 0, 0, 0], ["C", "2i", 0.0106, 0.596, 0.6704], ["C", "2i", 0.0628, 0.3509, 0.8174], ["C", "2i", 0.0883, 0.2013, 0.4866], ["C", "2i", 0.1413, 0.7881, 0.4447], ["C", "2i", 0.158, 0.3003, 0.3714], ["C", "2i", 0.2408, 0.5034, 0.1134], ["C", "2i", 0.2921, 0.6766, 0.4944], ["C", "2i", 0.4615, 0.0542, 0.1632], ["N", "2i", 0.0519, 0.723, 0.0733], ["N", "2i", 0.0503, 0.5097, 0.213], ["N", "2i", 0.2293, 0.5816, 0.6064], ["N", "2i", 0.2447, 0.6303, 0.0282], ["N", "2i", 0.2895, 0.0722, 0.1149], ["H", "2i", 0.2015, 0.8633, 0.3539], ["H", "2i", 0.2137, 0.1183, 0.5232], ["H", "2i", 0.2205, 0.3087, 0.7579], ["H", "2i", 0.338, 0.2997, 0.3186], ["H", "2i", 0.3665, 0.4051, 0.1051], ["H", "2i", 0.4709, 0.66, 0.4427], ["S", "2i", 0.3023, 0.9634, 0.7658]], "relaxed_in": "r²SCAN+rVV10", "starting_structure": "a measured one from the Crystallography Open Database"}, "values": {"r²SCAN_gap_without_the_coupling_eV": 3.29, "r²SCAN_gap_with_the_coupling_eV": 3.29, "valence_top_at": "zone-boundary point k = (0.5, 0, 0.5)", "conduction_bottom_at": "Γ", "valence_spin_splitting_meV": 0, "valence_spin_splitting_coefficient_α_eV_Å": 0, "conduction_spin_splitting_meV": 0, "conduction_spin_splitting_coefficient_α_eV_Å": 0}, "ground_state": {"method": "r²SCAN+rVV10", "program": "dft", "energy_above_hull_meV_per_atom": 259, "magnetic_order": "none"}, "notes_on_the_results": {"notes": ["Without the coupling, neither edge is a threefold level that lies clear of the other bands, so no split-off energy is given.", "The remaining notes are on the crystal's structure and ground state.", "Its volume ends 5% smaller than in the measured structure from which it began. The calculation leaves out thermal and zero-point expansion."]}, "run_times": {"this_property": ["r²SCAN single point, 2 runs (41 atoms): 7 s (24 k-points) and 17 s (90 k-points) on 16 vCPUs (AMD EPYC).", "r²SCAN single point with band energies, 2 runs (41 atoms, 24 k-points): 11 s (bands at 23 k-points) and 19 s (bands at 69 k-points) on 16 vCPUs (AMD EPYC).", "r²SCAN+SOC single point with band energies (41 atoms, 24 k-points, with a search for the band edges over many further k-points): 30 s on 16 vCPUs (AMD EPYC).", "Together these used 22 vCPU-minutes."]}}